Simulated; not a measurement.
{"formula": "YNbNi2Sn2", "space_group": "Pmn2_1", "property": "electric field gradients and quadrupole couplings", "method": {"name": "r²SCAN", "program": "our DFT code", "known_error": "In our tests on 74 crystals, 83 quadrupole couplings of various elements lay typically 10% from the measured ones, and within 25% four times in five, though small ones can be far off."}, "notes": ["The gradients are for atoms at rest. Vzz is the tensor's principal value of largest size. A coupling is the size of eQVzz/h, for the isotope's tabulated quadrupole moment Q (Stone, IAEA, INDC(NDS)-0833, 2021). A site's number counts its element's sites in the structure's order.", "Spin–orbit coupling is left out, which can move the gradients at and beside Sn. In our tests it moved some heavy elements' by next to nothing, and Bi's in Bi₂Se₃ by over half.", "The remaining notes are on the crystal's structure and ground state.", "In an intermetallic compound, boride, carbide or silicide of a transition metal, the gap in r²SCAN can be too wide as well as too narrow."], "caution": "Some of these results are doubtful; see the notes after them.", "values": {"sites": {"Y": {"Vzz_1e21_V_per_m2": -1.98, "asymmetry": 0.99}, "Nb": {"Vzz_1e21_V_per_m2": -2.51, "asymmetry": 0.91, "Vzz_axis": "at 30° to its shortest bond (to Ni)", "isotope": "93Nb", "quadrupole_coupling_size_MHz": 19.4, "highest_NQR_line_MHz": 3.0}, "Ni1": {"Vzz_1e21_V_per_m2": -2.55, "asymmetry": 0.22, "isotope": "61Ni", "quadrupole_coupling_size_MHz": 10.0, "highest_NQR_line_MHz": 5.04}, "Ni2": {"Vzz_1e21_V_per_m2": 6.01, "asymmetry": 0.16, "isotope": "61Ni", "quadrupole_coupling_size_MHz": 23.6, "highest_NQR_line_MHz": 11.8}, "Sn1": {"Vzz_1e21_V_per_m2": 2.54, "asymmetry": 0.29}, "Sn2": {"Vzz_1e21_V_per_m2": -2.48, "asymmetry": 0.28}}}, "structure": {"cell": {"a": 4.326, "b": 8.741, "c": 6.171}, "sites": [["Y", "2a", 0, 0.1214, 0], ["Nb", "2a", 0, 0.6235, 0.0119], ["Ni", "2a", 0, 0.3892, 0.2685], ["Ni", "2a", 0, 0.8504, 0.2356], ["Sn", "2a", 0, 0.1362, 0.4965], ["Sn", "2a", 0, 0.6192, 0.5179]], "relaxed_in": "r²SCAN", "starting_structure": "a calculated one from the Open Quantum Materials Database"}, "ground_state": {"method": "r²SCAN", "program": "our DFT code", "energy_above_hull_meV_per_atom": 0, "magnetic_order": "none"}, "notes_on_the_results": {"notes": ["By Löwdin's projections, Nb's d orbitals hold 4.29 electrons, and dxy + dx²−y² − (dxz + dyz)/2 − dz² is −0.11, with z along the axis of Vzz. These counts move charge from anions to cations, so they compare only between sites with like neighbours, and to about 0.03 electron. A positive imbalance makes Vzz more positive, but uneven p orbitals, which aren't counted, often outweigh it.", "The gradient at Ni1 and Ni2 is less sure than the known error says. In our repeats of gradients over 0.3 × 10²¹ V/m² that passed our other checks, our DFT code's and VASP's sizes differed by over a quarter at 17 of 48 sites of Ni and 12 of 44 of Ir, against 4% of all others.", "Where the asymmetry is near 1, Vzz's sign and axis say little."]}, "run_times": {"this_property": ["Our DFT code, r²SCAN single point with electric field gradients (12 atoms, 168 k-points): 50 s on 4 vCPUs (Intel Xeon).", "Our DFT code, r²SCAN single point (12 atoms, 168 k-points): 59 s on 4 vCPUs (Intel Xeon).", "Together these used 7.3 vCPU-minutes."]}}